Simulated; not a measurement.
{"formula": "Li2CrHfS4", "space_group": "P2/m", "property": "relaxed structure and formation energy", "method": {"name": "r²SCAN", "program": "dft", "known_error": "On magnetic metals in our tests, it missed measured formation enthalpies by 0.08 eV per atom and volumes by 2% on average. Its competing phases and elements may have used any of our builds. Put on one zero, their energies agreed within 0.13 meV per atom in nine of ten, but about one magnetic run in fifty ended in another state."}, "notes": ["A learned potential took the relaxation's first steps, and DFT finished it. No distortion of lower symmetry was looked for, except any that an order of spins or orbitals brings, so the crystal may be unstable against one.", "The values with spin–orbit coupling rest on a further run, with no atom moved and the spins started along c. All the others leave it out.", "The hull is built from a list of measured and predicted phases of these elements, in the same method. Most of those were relaxed by a learned potential and then loosely by DFT, which in a few left the potential's cell as it was.", "In our tests the cohesive energies of 22 transition metals missed by 0.4 eV per atom on average, and a compound carries its elements' errors in proportion.", "The states at the Fermi level are averaged over about 0.1 eV.", "A label such as Li1 counts that element's sites, in the structure's order.", "Our list of phases has no other structure of this formula, so none was compared.", "Without a U, r²SCAN can turn an insulating sulfide or selenide with moments into a metal, as r²SCAN did GaV₄S₈ in our tests, though most such metals had no gap in HSE06 either.", "r²SCAN can give a metal moments that are too large, or that the real one lacks, and can choose the wrong order.", "r²SCAN puts the magnetic metals Cr, Fe and Co too low in energy beside many of their compounds, so this crystal's energy above the hull may be too high."], "structure": {"cell": {"a": 6.368, "b": 3.587, "c": 6.487, "beta": 110.51}, "sites": [["Li", "1a", 0, 0, 0], ["Li", "1e", 0.5, 0.5, 0], ["Cr", "1f", 0, 0.5, 0.5], ["Hf", "1g", 0.5, 0, 0.5], ["S", "2m", 0.2388, 0, 0.7248], ["S", "2n", 0.2628, 0.5, 0.2482]], "relaxed_in": "r²SCAN", "before_relaxation": {"source": "a calculated one from the Alexandria database", "space_group": "P2/m", "cell": {"a": 6.164, "b": 3.596, "c": 6.451, "beta": 108.5}, "sites": [["Li", "1a", 0, 0, 0], ["Li", "1e", 0.5, 0.5, 0], ["Cr", "1f", 0, 0.5, 0.5], ["Hf", "1g", 0.5, 0, 0.5], ["S", "2m", 0.2368, 0, 0.7336], ["S", "2n", 0.2463, 0.5, 0.2591]]}}, "values": {"formation_energy_eV_per_atom": -1.495, "energy_above_hull_meV_per_atom": 33, "cohesive_energy_eV_per_atom": 4.6, "band_gap_eV": 0.0, "states_at_fermi_level_per_eV_per_atom": 0.29, "unenhanced_sommerfeld_coefficient_mJ_per_K2_per_mol_of_atoms": 0.67, "density_g_per_cm3": 4.46, "volume_Å3_per_atom": 17.35, "magnetic_order": "antiferromagnetic", "kind_of_order_is_decided_in_this_method": true, "net_moment_μB_per_formula_unit": 0.0, "formation_energy_with_spin_orbit_eV_per_atom": -1.493, "band_gap_with_spin_orbit_eV": 0.0, "states_at_fermi_level_with_spin_orbit_per_eV_per_atom": 0.29, "dimensions_of_bonding": 3, "is_polar": false, "nearest_neighbours_Å": {"Cr–S": 2.47, "Hf–S": 2.54, "Li–S": 2.56}, "neighbours": {"Li1": "6 S (4 at 2.59 and 2 at 2.72 Å) [LiS₆ octahedron]", "Li2": "6 S (2 at 2.56 and 4 at 2.66 Å) [LiS₆ octahedron, angles 85 to 95°]", "Cr": "6 S (4 at 2.47 and 2 at 2.72 Å) [CrS₆ octahedron, uneven bonds, angles 87 to 93°]", "Hf": "6 S (4 at 2.54 and 2 at 2.57 Å) [HfS₆ octahedron]", "S1": "2 Cr at 2.47 Å, 1 Hf at 2.57 Å and 3 Li (2 at 2.66 and 1 at 2.72 Å)", "S2": "2 Hf at 2.54 Å, 3 Li (1 at 2.56 and 2 at 2.59 Å) and 1 Cr at 2.72 Å"}, "shortest_distances_of_other_pairs_Å": {"Li–Li": 3.59, "Cr–Cr": 3.59, "Hf–Hf": 3.59, "Cr–Hf": 3.65, "Li–Cr": 3.66, "Li–Hf": 3.66}, "lowest_mixture_of_other_formulas": [{"formula": "Li2HfS3", "space_group": "C2/m", "share_of_atoms": 0.5, "formation_energy_eV_per_atom": -1.739, "structure_is_from": "Alexandria"}, {"formula": "LiCrS2", "space_group": "P-3m1", "share_of_atoms": 0.333, "formation_energy_eV_per_atom": -1.299, "structure_is_from": "the Materials Project"}, {"formula": "HfS2", "space_group": "P-3m1", "share_of_atoms": 0.125, "formation_energy_eV_per_atom": -1.804, "structure_is_from": "the Materials Project"}, {"formula": "Cr", "share_of_atoms": 0.042}], "energy_above_that_mixture_meV_per_atom": 33}, "notes_on_the_results": {"notes": ["Through its 6 S, Li1 shares edges with 6 Li, 4 Cr and 2 Hf, and corners with 6 Hf. Through its 6 S, Li2 shares edges with 6 Li, 2 Cr and 4 Hf, and corners with 6 Cr. Through its 6 S, Cr shares edges with 6 Li, 2 Cr and 4 Hf, and corners with 6 Li. Through its 6 S, Hf shares edges with 6 Li, 4 Cr and 2 Hf, and corners with 6 Li.", "The formation energy is relative to bcc Li, antiferromagnetic bcc Cr, hcp Hf and orthorhombic S₈.", "It has no gap, as the valence and conduction bands overlap, by at least 0.30 eV.", "With spin–orbit coupling it has no gap, as the valence and conduction bands overlap by at least 0.29 eV. Without it there is none, as they overlap by at least 0.30 eV. The two overlaps come from different k-points, so a change in them needn't all be the coupling's."]}, "run_times": {"relaxation_and_ground_state": ["The learned potential PET-OMat, first guess at the structure, which DFT may not use (8 atoms): 11 s on 4 vCPUs (AMD EPYC).", "r²SCAN single point, 9 runs (8 atoms, spin-polarised): from 15 s (80 k-points) to 35 s (240 k-points, light settings) on 4 vCPUs (Intel Xeon), summing to 3.1 min.", "r²SCAN single point, 12 runs (spin-polarised): from 8 s (16 atoms, 5×5×5 k-mesh, light settings) to 68 s (32 atoms, 64 k-points, light settings) on 16 vCPUs (Intel Xeon), summing to 4.3 min.", "r²SCAN relaxation, 2 runs (spin-polarised): 24 s (8 atoms, 300 k-points, 9 steps) and 59 s (16 atoms, 336 k-points, 5 steps) on 16 vCPUs (Intel Xeon).", "r²SCAN single point with band energies, 2 runs (16 atoms, 336 k-points, spin-polarised): 41 s (bands at 24 k-points) and 47 s (bands at 239 k-points) on 16 vCPUs (Intel Xeon).", "r²SCAN single point with density of states (16 atoms, 4×4×4 k-mesh, 8×8×8 k-mesh for the density of states, spin-polarised): 22 s on 16 vCPUs (Intel Xeon).", "r²SCAN+SOC single point with density of states (16 atoms, 4×4×4 k-mesh, 8×8×8 k-mesh for the density of states): 1.9 min on 16 vCPUs (Intel Xeon).", "r²SCAN+SOC single point with band energies (16 atoms, 4×4×4 k-mesh, bands at 13 k-points): 52 s on 16 vCPUs (Intel Xeon).", "Together these used 3.0 vCPU-hours."]}}